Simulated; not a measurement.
{"formula": "PtS2", "space_group": "P6_3mc", "property": "phonon spectrum", "method": {"name": "harmonic phonons by finite displacements in r²SCAN+rVV10", "program": "The DFT code for the forces and phonopy 4.13 for the interpolation, with our own scripts for the force constants and sums", "known_error": "In our tests of r²SCAN on insulators without moments, the highest optical frequency at Γ, without any longitudinal shift, was typically 1.3% from the measured one (91 crystals) and the entropy at 298 K 1.2% (62), with nine in ten within about 6 and 4%, but one soft polar mode was 30% too low."}, "notes": ["The force constants are from frozen waves at 4 distinct wavevectors, on a superlattice that is at least 7 Å across.", "The LO–TO splitting is from Born charges and ε∞ found by perturbation theory with r²SCAN.", "The sums over the modes are given whether or not the crystal survives to each temperature, and leave out anharmonicity and thermal expansion.", "An instability between the calculated wavevectors could be missed, as could a weak one to a uniform strain.", "The Debye temperature is that of a Debye spectrum with the same mean frequency, and can lie far from the usual one, which rests on the sound waves.", "The dispersion's lines are in the reciprocal axes of the conventional cell, and run from Γ up to the wave that doubles the primitive cell. A point with * is interpolated, which is least sure for the lowest branches, and can make a real mode imaginary. At ζ = 0 the longitudinal modes have their shift for that direction. On a superlattice under 10 Å across, a low mode with * can be off by half or more, as one was in our test of HfVGe.", "The values leave out spin–orbit coupling."], "caution": "Some of these results are doubtful; see the notes after them.", "structure": {"cell": {"a": 3.538, "c": 10.69}, "sites": [["Pt", "2b", "1/3", "2/3", 0], ["S", "2a", 0, 0, 0.1159], ["S", "2b", "1/3", "2/3", 0.3845]], "relaxed_in": "r²SCAN+rVV10", "starting_structure": "a calculated one from the Open Quantum Materials Database"}, "values": {"has_imaginary_modes": false, "highest_frequency_cm-1": 357, "optical_frequencies_at_gamma_cm-1": [28, 28, 42, 300, 300, 302, 302, 315, 315, 324, 324, 326, 335, 339, 346], "frequencies_at_zone_boundary_cm-1": {"A": [20, 20, 20, 20, 30, 30, 301, 301, 301, 301, 320, 320, 320, 320, 329, 329, 344, 344], "M": [105, 114, 133, 135, 199, 200, 279, 282, 286, 289, 314, 322, 327, 327, 331, 334, 355, 357], "L": [110, 110, 134, 134, 200, 200, 281, 281, 287, 287, 321, 321, 322, 322, 335, 335, 356, 356]}, "dispersion_cm-1": {"(ζ, 0, 0)": {"ζ = 0": [0, 0, 0, 28, 28, 42, 300, 300, 302, 303, 315, 324, 324, 326, 330, 335, 339, 346], "ζ = 1/8*": [32, 50, 51, 57, 75, 79, 295, 300, 304, 306, 317, 323, 326, 329, 331, 335, 338, 344], "ζ = 1/4*": [65, 74, 94, 97, 139, 140, 288, 295, 301, 310, 318, 320, 324, 328, 330, 337, 343, 347], "ζ = 3/8*": [93, 101, 123, 125, 183, 184, 286, 286, 291, 293, 316, 323, 327, 328, 330, 331, 352, 355], "ζ = 1/2": [105, 114, 133, 135, 199, 200, 279, 282, 286, 289, 314, 322, 327, 327, 331, 334, 355, 357]}, "(ζ, ζ, 0)": {"ζ = 0": [0, 0, 0, 28, 28, 42, 300, 300, 302, 303, 315, 324, 324, 326, 330, 335, 339, 346], "ζ = 1/6*": [75, 79, 114, 115, 151, 152, 293, 295, 296, 298, 320, 320, 326, 333, 334, 336, 339, 345], "ζ = 1/4*": [105, 106, 155, 156, 183, 184, 284, 284, 294, 298, 318, 320, 325, 325, 338, 339, 339, 346], "ζ = 1/3*": [115, 115, 180, 180, 181, 181, 282, 288, 288, 294, 320, 320, 332, 332, 334, 336, 336, 338], "ζ = 1/2": [105, 114, 133, 135, 199, 200, 279, 282, 286, 289, 314, 322, 327, 327, 331, 334, 355, 357]}, "(0, 0, ζ)": {"ζ = 0": [0, 0, 0, 28, 28, 42, 300, 300, 302, 302, 315, 315, 324, 324, 326, 335, 339, 346], "ζ = 1/8*": [6, 6, 8, 27, 27, 41, 300, 300, 302, 302, 316, 316, 324, 324, 326, 334, 340, 346], "ζ = 1/4*": [11, 11, 16, 26, 26, 39, 300, 300, 302, 302, 317, 317, 323, 323, 327, 333, 342, 346], "ζ = 3/8*": [16, 16, 23, 23, 23, 35, 300, 300, 301, 301, 318, 318, 322, 322, 328, 331, 343, 345], "ζ = 1/2": [20, 20, 20, 20, 30, 30, 301, 301, 301, 301, 320, 320, 320, 320, 329, 329, 344, 344]}}, "density_of_states": {"bin_width_cm-1": 20, "percent_of_modes": [0, 1, 2, 3, 4, 7, 4, 4, 3, 5, 0, 0, 0, 0, 19, 8, 29, 10]}, "mean_frequency_cm-1": 253, "mean_frequency_by_element_cm-1": {"Pt": 156, "S": 302}, "debye_temperature_of_the_mean_frequency_K": 486, "widest_gap_cm-1": 79, "branch_groups": [{"branches": 6, "range_cm-1": [0, 200], "kinetic_energy_percent": {"Pt": 85, "S": 15}}, {"branches": 12, "range_cm-1": [279, 357], "kinetic_energy_percent": {"S": 93}}], "zero_point_energy_meV_per_atom": 47.1, "vibrational_free_energy_meV_per_atom": {"50 K": 47, "100 K": 45, "200 K": 33, "298 K": 12, "600 K": -93, "1000 K": -289}, "vibrational_entropy_J_per_K_mol_atoms": {"50 K": 1.9, "100 K": 6.3, "200 K": 16.4, "298 K": 24.5, "600 K": 40.7, "1000 K": 53.2}, "isochoric_heat_capacity_J_per_K_mol_atoms": {"50 K": 3.7, "100 K": 10.0, "200 K": 18.7, "298 K": 21.7, "600 K": 24.1, "1000 K": 24.6}, "isochoric_specific_heat_at_298_K_J_per_g_K": 0.252, "mean_on_site_force_constant_N_per_m": {"Pt": 356, "S": 179}, "rms_displacement_along_one_axis_at_298_K_Å": {"Pt": 0.064, "S": 0.075}, "rms_displacement_along_one_axis_at_0_K_Å": {"Pt": 0.027, "S": 0.045}, "rms_displacement_by_axis_at_298_K_Å": {"Pt": {"c": 0.079, "perpendicular to c": 0.055}, "S": {"c": 0.081, "perpendicular to c": 0.071}}}, "measured": ["Measured on PtS2 (P-3m1): heat capacity 65.9 J/(mol K) (298.15 K).", "Measured on PtS2 (P-3m1): heat capacity 65.9 J/(mol K), or 22 J/(K·mol of atoms) (298.15 K).", "Measured on PtS2 (P-3m1): highest zone-centre phonon 343 cm⁻¹ (film, Raman).", "Measured on PtS2 (trigonal, P-3m1): standard entropy 75 J/(mol K).", "Measured on PtS2 (P-3m1): standard entropy 74.9 J/(mol K) (single crystal, 298 K).", "Measured on PtS2 (P-3m1): standard entropy 74.7 J/(mol K), or 24.9 J/(K·mol of atoms) (298 K)."], "ground_state": {"method": "r²SCAN+rVV10", "program": "dft", "energy_above_hull_meV_per_atom": 0, "magnetic_order": "none"}, "notes_on_the_results": {"notes": ["The optical frequencies at Γ are without the shift of the longitudinal modes, which takes none above the highest.", "The zone's boundary is listed only where a wave doubles the cell. The softest mode there has 76% of its kinetic energy on Pt and 24% on S, and moves the atoms mostly perpendicular to c.", "The displacements are rough, since they rest on long waves that slide layers, chains or molecules past one another.", "The remaining notes are on the crystal's structure and ground state.", "At its size, the gap in r²SCAN+rVV10 is typically 20 to 40% too narrow, by our tests, and can be under half the real one."]}, "run_times": {"this_property": ["r²SCAN+rVV10 single point (6 atoms, 400 k-points): 9 s on 4 vCPUs (AMD EPYC).", "r²SCAN+rVV10 single point, 22 runs: from 6 s (6 atoms, 400 k-points) to 16 s (12 atoms, 200 k-points) on 16 vCPUs (AMD EPYC), summing to 4.1 min.", "r²SCAN DFPT permittivity and Born charges with their ground state (6 atoms, 243 k-points, further k-points of its own for the field's response): 25 s on 4 vCPUs (Intel Xeon).", "phonopy, phonon spectrum and thermal properties from given force constants (6 atoms): 1 s on 4 vCPUs (Intel Xeon).", "phonopy, phonon density of states from given force constants (6 atoms): 1 s on 4 vCPUs (Intel Xeon).", "phonopy, phonon dispersion from given force constants (6 atoms): 1 s on 4 vCPUs (Intel Xeon).", "Together these used 68 vCPU-minutes."]}}